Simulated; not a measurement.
{"formula": "AgSeS", "space_group": "R3m", "property": "Bader charges", "method": {"name": "r²SCAN, with Bader's analysis of the density", "program": "our DFT code", "known_error": "In our tests on over 100 crystals, our DFT code's and VASP's mean charges of an element differed by 0.01 e in the median, and by about 0.3 e at most, in perchlorates, where our DFT code's match a calculation with all the electrons."}, "notes": ["A Bader charge is not an oxidation state: in a salt it's usually smaller, and in an alloy it also counts how the atoms share the space.", "Our own script averages the atoms' charges, and gives any maximum of the density on a bond between two like atoms of a non-metal or metalloid to those atoms.", "Electrons between the atoms, as in an electride, count as an atom's unless the density has a maximum there."], "caution": "The crystal's structure or ground state is in some doubt; see the notes after the results.", "structure": {"cell": {"a": 4.066, "c": 14.407}, "sites": [["Ag", "3a", 0, 0, 0], ["Se", "3a", 0, 0, 0.4329], ["S", "3a", 0, 0, 0.5831]], "relaxed_in": "r²SCAN", "starting_structure": "a calculated one from the Alexandria database"}, "values": {"mean_charges_e": {"Ag": 0.47, "Se": -0.05, "S": -0.42}, "mean_basin_volumes_Å3": {"Ag": 18.5, "Se": 26.3, "S": 24.0}}, "ground_state": {"method": "r²SCAN", "program": "our DFT code", "energy_above_hull_meV_per_atom": 44, "magnetic_order": "none"}, "notes_on_the_results": {"notes": ["The remaining notes are on the crystal's structure and ground state.", "Another structure of this formula, one from Alexandria in space group P2/m, lies 29 meV per atom below the crystal."]}, "run_times": {"this_property": ["Our DFT code, r²SCAN single point with Bader charges (3 atoms, 3,584 k-points): 25 s on 4 vCPUs (Intel Xeon)."]}}